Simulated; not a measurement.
{"formula": "Ag2InGaTe4", "space_group": "I-4", "property": "orbital make-up of the electronic states", "method": {"name": "r²SCAN+rVV10, with Löwdin's projections of the states", "program": "our DFT code", "known_error": "In our tests on 61 crystals, our DFT code and VASP agreed within 0.05 eV on a centre and 1 point on a share nine times in ten, but another choice of orbitals often changes a share by 10 to 60% of itself, and typically moves a centre by 0.1 eV, or by 0.3 for an early metal's d and 0.7 for a metal's p."}, "notes": ["Our DFT code projects the states on free atoms' orbitals, made orthogonal by Löwdin's method, and our own script averages over energy, so counts and shares are approximate.", "A shell's centre is the mean energy of the middle 80% of its filled states, over all its element's atoms, and its marks are the means around their 10% and 90% points. Its count includes its share of the bonds, so a formally empty shell has one too.", "Energies are from the valence-band top, and states are counted down to −12 eV, or −17 for In 5s, In 5p, Ga 4s, Ga 4p, Te 5s and Te 5p. A shell may have gaps between its marks, so its centre is a mean and needn't be a level. Weight in a distant band can pull a mark far out, and the centre too.", "The shares of the highest filled and the lowest empty state are means over any states that are degenerate with them. Those within 0.3 eV can differ, since a flatter band nearby can outweigh that state.", "The rest of the states lies in shells that aren't named, such as most elements' outer s, or in no orbital, as between the atoms. Most metals' empty p shells aren't projected on, so their neighbours' counts and shares take in part of that weight.", "These states are calculated without spin–orbit coupling, which would split In 5p and Te 5p.", "The remaining notes are on the crystal's structure and ground state.", "r²SCAN+rVV10 puts Cu's and Ag's filled d levels too high, so such a compound's gap is typically 0.6 to 1.1 eV too narrow, and can close.", "With spin–orbit coupling a gap in r²SCAN+rVV10 is usually too narrow, so it needn't be nearer the real one than the gap without."], "caution": "Some of these results are doubtful; see the notes after them.", "values": {"filled_shells": {"Ag 4d": {"electrons_per_atom": 9.9, "centre_eV": -3.91, "lower_mark_eV": -4.5, "upper_mark_eV": -2.2}, "In 5s": {"electrons_per_atom": 1.1, "centre_eV": -6.24, "lower_mark_eV": -11.5, "upper_mark_eV": -3.4}, "In 5p": {"electrons_per_atom": 1.7, "centre_eV": null, "lower_mark_eV": null, "upper_mark_eV": -1.5}, "Ga 4s": {"electrons_per_atom": 1.2, "centre_eV": -7.32, "lower_mark_eV": -12.0, "upper_mark_eV": -4.2}, "Ga 4p": {"electrons_per_atom": 1.9, "centre_eV": null, "lower_mark_eV": null, "upper_mark_eV": -1.8}, "Te 5s": {"electrons_per_atom": 1.7, "centre_eV": -11.36, "lower_mark_eV": -12.0, "upper_mark_eV": -7.7}, "Te 5p": {"electrons_per_atom": 4.5, "centre_eV": -2.71, "lower_mark_eV": -5.3, "upper_mark_eV": -0.7}}, "shares_within_0.3_eV_of_the_valence_band_top_percent": {"Te 5p": 79, "Ag 4d": 16, "In 5p": 1, "Ga 4p": 1, "Te 5s": 1, "the rest": 3}, "shares_within_0.3_eV_of_the_conduction_band_bottom_percent": {"Te 5p": 26, "Te 5s": 20, "In 5s": 16, "Ga 4s": 14, "Ag 4d": 1, "the rest": 22}, "shares_of_the_highest_filled_state_percent": {"Te 5p": 81, "Ag 4d": 16, "In 5p": 1, "the rest": 2}, "shares_of_the_lowest_empty_state_percent": {"Te 5s": 25, "In 5s": 17, "Ga 4s": 16, "Te 5p": 15, "the rest": 27}}, "structure": {"cell": {"a": 6.4, "c": 12.415}, "sites": [["Ag", "2a", 0, 0, 0], ["Ag", "2c", 0, 0.5, 0.25], ["In", "2b", 0, 0, 0.5], ["Ga", "2d", 0, 0.5, 0.75], ["Te", "8g", 0.2373, 0.2573, 0.8697]], "relaxed_in": "r²SCAN+rVV10", "starting_structure": "a calculated one from the Materials Project"}, "ground_state": {"method": "r²SCAN+rVV10", "program": "our DFT code", "energy_above_hull_meV_per_atom": 2, "magnetic_order": "none"}, "notes_on_the_results": {"notes": ["Part of In 5p lies far down, among the s bands, which pull its lower mark down to −11.4 eV, and can pull its centre too, which comes out at −4.60 eV, so neither is given as a value.", "Part of Ga 4p lies far down, among the s bands, which pull its lower mark down to −11.3 eV, and can pull its centre too, which comes out at −4.97 eV, so neither is given as a value.", "At the conduction-band bottom the band is so light that few k-points lie near it, so the shares within 0.3 eV of it may be off by 10 points."]}, "run_times": {"this_property": ["Our DFT code, r²SCAN+rVV10 single point with density of states (8 atoms, 5×5×5 k-mesh, 10×10×10 k-mesh for the density of states): 44 s on 16 vCPUs (Intel Xeon)."]}}